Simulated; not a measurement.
{"formula": "CuMg3O4", "space_group": "Pm-3m", "property": "band gap", "method": {"name": "HSE06, without phonons or spin–orbit coupling", "program": "dft", "known_error": "In our tests on nine magnetic oxides of copper, HSE06's gap was always wider than the measured one, by 1.4 eV on average."}, "notes": ["Whether the gap is direct is judged in the zone of the magnetic cell, which is twice as large as the crystal's primitive cell and folds its bands.", "The remaining notes are on the crystal's structure and ground state.", "Without a U, r²SCAN can turn an insulating oxide or halide with moments into a metal.", "r²SCAN can give a metal moments that are too large, or that the real one lacks, and can choose the wrong order."], "values": {"band_gap_eV": 0.63, "gap_type": "indirect", "least_direct_gap_eV": 1.57, "sizes_of_the_largest_moments_within_atomic_spheres_μB": {"Cu": 0.75}}, "structure": {"cell": {"a": 4.199}, "sites": [["Cu", "1a", 0, 0, 0], ["Mg", "3c", 0, 0.5, 0.5], ["O", "1b", 0.5, 0.5, 0.5], ["O", "3d", 0.5, 0, 0]], "relaxed_in": "r²SCAN", "starting_structure": "a calculated one from the Materials Project"}, "ground_state": {"method": "r²SCAN", "program": "dft", "energy_above_hull_meV_per_atom": 30, "band_gap_eV": 0.0, "magnetic_order": "antiferromagnetic"}, "notes_on_the_results": {"notes": ["HSE06's result is from a start with a U on the d or f orbitals (but none in the result), which ends 2 meV per atom below the usual start, with no atom moved.", "The structure was relaxed as a metal's, since r²SCAN leaves it no gap."]}, "run_times": {"this_property": ["HSE06 single point with band energies, 3 runs (16 atoms, 128 k-points, spin-polarised): from 5.5 min (bands at 4 k-points) to 11 min (bands at 2 k-points) on 16 vCPUs (AMD EPYC), summing to 22 min.", "PBEsol+U single point (16 atoms, 16 k-points, spin-polarised): 4 s on 4 vCPUs (AMD EPYC).", "HSE06 single point (16 atoms, 128 k-points, spin-polarised): 4.9 min on 16 vCPUs (Intel Xeon).", "Together these used 7.1 vCPU-hours."]}}